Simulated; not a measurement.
{"formula": "Mn6CoRu", "space_group": "Cmmm", "property": "orbital make-up of the electronic states", "method": {"name": "r²SCAN, with Löwdin's projections of the states", "program": "our DFT code", "known_error": "In our tests on 61 crystals, our DFT code and VASP agreed within 0.05 eV on a centre and 1 point on a share nine times in ten, but another choice of orbitals often changes a share by 10 to 60% of itself, and typically moves a centre by 0.1 eV, or by 0.3 for an early metal's d and 0.7 for a metal's p."}, "notes": ["Our DFT code projects the states on free atoms' orbitals, made orthogonal by Löwdin's method, and our own script averages over energy, so counts and shares are approximate.", "A shell's centre is the mean energy of the middle 80% of its filled states, over all its element's atoms, and its marks are the means around their 10% and 90% points. Its count includes its share of the bonds, so a formally empty shell has one too.", "Energies are from the Fermi level, and states are counted down to −12 eV. A shell may have gaps between its marks, so its centre is a mean and needn't be a level. Weight in a distant band can pull a mark far out, and the centre too.", "Densities of states are of both spins, and are converged to about 5%, except beside narrow peaks and in dips. Those at the Fermi level are averaged over about 0.1 eV, so beside a steep edge they take in its tail.", "The rest of the states lies in shells that aren't named, such as most elements' outer s, or in no orbital, as between the atoms. Most metals' empty p shells aren't projected on, so their neighbours' counts and shares take in part of that weight.", "The remaining notes are on the crystal's structure and ground state.", "r²SCAN puts the magnetic metals Cr, Fe and Co too low in energy beside many of their compounds, so one that has been made can seem unstable, most of all where that element is among its competing phases.", "r²SCAN can give a metal moments that are too large, or that the real one lacks, and can choose the wrong order.", "r²SCAN's large moments on Mn made several metals' volumes over 5% too large in our tests."], "values": {"filled_shells": {"Mn 3d": {"electrons_per_atom": 5.6, "centre_eV": -3.31, "lower_mark_eV": -4.8, "upper_mark_eV": -1.3}, "Co 3d": {"electrons_per_atom": 7.9, "centre_eV": -2.24, "lower_mark_eV": -4.2, "upper_mark_eV": -1.1}, "Ru 4d": {"electrons_per_atom": 7.6, "centre_eV": -2.5, "lower_mark_eV": -4.8, "upper_mark_eV": -0.9}}, "states_at_the_fermi_level_per_eV_per_atom": 0.35, "mean_states_per_eV_per_atom_in_ranges_from_the_fermi_level": {"−1.5 to 0 eV": 0.84, "−0.3 to 0 eV": 0.27, "0 to 0.3 eV": 0.53, "0 to 1.5 eV": 1.06}, "shares_at_the_fermi_level_percent": {"Mn 3d": 60, "Ru 4d": 7, "Co 3d": 4, "the rest": 29}, "states_at_the_fermi_level_per_eV_per_atom_of_its_element": {"Mn 3d": 0.28, "Co 3d": 0.12, "Ru 4d": 0.19}}, "structure": {"cell": {"a": 6.682, "b": 8.035, "c": 4.012}, "sites": [["Mn", "4e", 0.25, 0.25, 0], ["Mn", "4h", 0.2329, 0, 0.5], ["Mn", "4j", 0, 0.2603, 0.5], ["Co", "2a", 0, 0, 0], ["Ru", "2b", 0.5, 0, 0]], "relaxed_in": "r²SCAN", "starting_structure": "a calculated one from the Alexandria database"}, "ground_state": {"method": "r²SCAN", "program": "our DFT code", "energy_above_hull_meV_per_atom": 23, "magnetic_order": "ferrimagnetic"}, "notes_on_the_results": {"notes": ["Within 1.5 eV of the Fermi level the density of states, per eV and atom and averaged over about 0.1 eV, is highest (1.85) at the lower end of that range. Within 1.5 eV of the Fermi level it is lowest (0.26) at −0.20 eV."]}, "run_times": {"this_property": ["Our DFT code, r²SCAN single point with density of states (8 atoms, 441 k-points, 2,704-point k-mesh for the density of states, spin-polarised): 43 s on 16 vCPUs (AMD EPYC)."]}}